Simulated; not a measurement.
{"formula": "TlCr(SO4)2", "space_group": "P-3", "property": "refractive index and optical absorption", "method": {"name": "r²SCAN+U by independent particles, moved to HSE06's gap, without excitons, local fields, phonons or spin–orbit coupling", "program": "dft", "known_error": "We have no test on magnets, and in our tests on 54 other crystals with direct gaps over 1.2 eV, it missed the refractive index measured below the gap by 3% on average."}, "notes": ["In a magnet one shift for all transitions is crude, and those within an ion's own shell, which colour many such crystals, are missing. If p, d or f levels of Tl form a band edge, spin–orbit coupling mixes them, which can brighten a weak or forbidden transition, though not one that parity forbids.", "The onsets share the error of HSE06's gap. In our tests on 44 magnetic insulators of 3d metals, HSE06 missed the measured gap, mostly an edge of absorption, by 0.7 eV on average, and was usually too wide.", "Coordinates of k are in the reciprocal axes of the conventional cell.", "The remaining notes are on the crystal's structure and ground state.", "In our tests on oxides, the gap in r²SCAN with a U missed measured ones by 0.5 eV on average, and was about as often too wide as too narrow.", "r²SCAN+U can choose the wrong magnetic order, or give one to a crystal that really has none."], "caution": "The crystal's structure or ground state is in some doubt; see the notes after the results.", "values": {"refractive_index_at_long_wavelengths": 1.75, "electronic_permittivity": 3.08, "refractive_index_at_589_nm": 1.78, "refractive_index_at_589_nm_by_polarisation": {"across c": 1.78, "along c": 1.79}, "birefringence_at_long_wavelengths": 0.008, "birefringence_at_589_nm": 0.008, "abbe_number": 41, "onset_of_direct_absorption_at_1_per_μm_eV": 4.89, "onset_above_band_gap_eV": 0.05, "onset_of_direct_absorption_at_10_per_μm_eV": 5.18, "direct_absorption_at_589_nm_per_μm": 0, "efficiency_of_an_ideal_solar_cell_0.5_μm_thick_by_direct_absorption_percent": 0.0}, "structure": {"cell": {"a": 4.792, "c": 8.39}, "sites": [["Tl", "1a", 0, 0, 0], ["Cr", "1b", 0, 0, 0.5], ["S", "2d", "1/3", "2/3", 0.3005], ["O", "2d", "1/3", "2/3", 0.127], ["O", "6g", 0.0612, 0.3572, 0.3595]], "relaxed_in": "r²SCAN+U (U = 1 eV on Cr)", "starting_structure": "a calculated one from the Open Quantum Materials Database"}, "ground_state": {"method": "r²SCAN+U", "program": "dft", "energy_above_hull_meV_per_atom": 0, "magnetic_order": "ferromagnetic", "kind_of_order_is_decided_in_this_method": false}, "notes_on_the_results": {"notes": ["Every transition is moved up by 1.43 eV, which makes the least direct gap 4.88 eV, as in HSE06. The band gap in HSE06 is 4.84 eV, and without phonons nothing is absorbed between the two.", "The transition across r²SCAN+U's least direct gap, at a point near k = (0.18, 0.37, 0.04), is weak: its Kane energy 2|p|²/m is 0.02 eV, as a mean over polarisations (0.03 across c and 0.01 along c). The first transition at that point whose mean Kane energy is 1 eV or more lies 2.56 eV higher.", "The polarisations' onsets lie close together: their spread, from where one reaches 1 per μm to where all do, is 0.01 eV.", "Up to 12 eV, the mean ε₂, smoothed by 0.1 eV, has 6 peaks, of which the lowest in energy and the most prominent are 0.72 at 5.3 eV, 3.2 at 7.9 eV, 3.5 at 9.0 eV and 2.1 at 10.3 eV.", "The remaining notes are on the crystal's structure and ground state.", "The magnetic order is undecided, since the lowest states are too close to rank with confidence."]}, "run_times": {"this_property": ["HSE06 single point with band energies (12 atoms, 36 k-points, bands at 5 k-points, spin-polarised): 20 s on 16 vCPUs (AMD EPYC).", "r²SCAN+U single point with independent-particle optics (12 atoms, 8×8×8 k-mesh, 87 bands, k·p interpolation between the k-points, spin-polarised): 36 s on 16 vCPUs (Intel Xeon).", "r²SCAN+U single point with independent-particle optics (12 atoms, 8×8×8 k-mesh, 1 k-point for the optics, 25 empty bands, spin-polarised): 31 s on 16 vCPUs (Intel Xeon).", "Together these used 23 vCPU-minutes."]}}